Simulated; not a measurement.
{"fragment": "NH2NH", "formula": "H3N2", "covered_by": "C2H5*, 6 in the cell, or 5.9 a nm²", "face": "Ru(0001)", "about": "Part of a network of reactions for the thermal atomic layer deposition of Ru on itself. The slab was cut from the crystal at rev-vdW-DF2's lattice (a = 2.711, c = 4.276 Å), and is 6.4 Å thick, with its lowest 50% of atoms held. In rev-vdW-DF2's tests of this slab with Cl, CO and an adatom, a finer k-mesh than the energies' moved an energy of adsorption by up to 0.01 eV (0.5%), a wider cell (where the site was the same) by 0.01 eV (0.6%), and more held layers by 0.07 eV (3.3%), where the percentages are of those energies' mean size.", "method": "Plane-wave PAW DFT in our DFT code. rev-vdW-DF2 made the structures and vibrations, from starts that learned potentials proposed, and r²SCAN+rVV10, optB88-vdW and RPBE are single points on those structures. optB88-vdW is close kin to rev-vdW-DF2, so their agreement shows little. RPBE has no dispersion, so it binds large fragments too weakly, to the slab and to each other. A star marks what is adsorbed. Energies are electronic, with no zero-point energy unless they say so. PET-MAD ran with D3 dispersion. The slab is Ru64, with its lowest 32 atoms held, in a cell of 1.02 nm² by 25 Å, with a dipole correction. Its k-mesh is 2×2 shifted for structures and 3×3 shifted for energies, which are extrapolated from a Gaussian smearing of 0.2 eV. Each energy had a search for lower electronic states. rev-vdW-DF2's also tested for a magnet, and the other methods have spin only where it found one. In a bond or a structure the slab's atoms are marked (s) and the layer's (l), and z is from the slab's highest atom under the layer alone. Atoms count as bonded within 1.22 times the sum of their covalent radii plus 0.1 Å, and hollows of different stacking aren't told apart. Wavenumbers are with the slab held still, so by the reduced mass the stretch of a bond to one of its atoms is too low, by up to about half where that atom is much the lighter. The layer is held still too, so the stretch of a heavy atom's bond to one of its light atoms can be several times too low. The layer's copies are spectators, and whatever the equation names is added to them. Every structure has that same count, which stay whole on the slab but are arranged anew, and its energy is taken against the layer alone, as its own search arranged it, which needn't be the lowest way. What is added can squeeze the spectators into the rest of a small cell, which can cost more than on a wide face at this coverage. Only a metal atom that is added, bare or in a complex, may bond to spectators, and not if one of its ligands is their like. Any other bond to one counts as another species, and so as another step. Whether such a layer would form, or last at a process's temperature, isn't tested here.", "the_layer_alone_in_rev-vdW-DF2": {"copies_by_their_bonds": {"C to 3 Ru; H to 1 Ru": 2, "C to 1 Ru": 2, "C to 3 Ru; H to 1 Ru (×2)": 1, "C to 2 Ru; H to 1 Ru": 1}}, "known_errors": ["Against 9 binding energies of H, O and small molecules on Ru, Rh and Ir, derived from measurements, the mean absolute error was 0.33 eV (29% of the mean size) in rev-vdW-DF2, 0.49 (43%) in r²SCAN+rVV10, 0.33 (29%) in optB88-vdW and 0.29 (25%) in RPBE. In rev-vdW-DF2, all of them were too strong. RPBE's error is mostly that of NH₃ and two alkanes, which it binds too weakly or not at all. In rev-vdW-DF2, 7 differences between them of over 0.2 eV (0.61 on average) were 25% off, and 100% had the right sign. So rev-vdW-DF2 missed our pass mark (0.2 eV and 25%, with differences under 50% off and 85% right in sign). Trends between faces are barely tested. No measured case had a halogen, a precursor or a large ligand, or was on Mo or a compound.", "That check is of clean faces. Among spectators only two values were checked, water's binding among O on Ru and CO's barrier to burning among O on Rh (with 0.44 of a layer, against the measured 0.5), and the mean absolute error was 0.18 eV (20% of the mean size) in rev-vdW-DF2, 0.33 (37%) in r²SCAN+rVV10, 0.18 (21%) in optB88-vdW and 0.27 (30%) in RPBE. These are too few for a pass.", "A lower arrangement may exist. A fragment that is no step's reactant has seldom had such a start.", "Of 161 random states and tops on covered faces, a search twice as long from another seed found one lower by over 0.1 eV for 29 (18%), by 1.12 eV at most, and only a higher one for 25. It found one for 1 of the 2 that had none.", "In 14 random cases with no spin in the narrower cells, VASP's r²SCAN+rVV10 gave the saddles' heights over their two ends within 0.008 eV of this program's on average (1.0% of their mean size), and 0.04 eV at worst."], "search": "The learned potential PET-MAD relaxed 72 starts, and then 32 changes to the lowest. Another learned potential relaxed the lowest again. DFT relaxed 4 of the proposed structures.", "reaction": "2 NH3(g) → NH2NH* + 1.5 H2(g)", "its_energy_eV": {"covered": {"rev-vdW-DF2": 1.06, "r²SCAN+rVV10": 1.12, "optB88-vdW": 0.97, "RPBE": 2.3, "range": "1.33 eV, 98% of their mean size (0.15 eV without RPBE)", "signs": "agree"}, "clean": {"rev-vdW-DF2": 0.04, "r²SCAN+rVV10": 0.05, "optB88-vdW": 0.08, "RPBE": 1.09}}, "rise_from_the_clean_face_eV": {"rev-vdW-DF2": 1.02, "r²SCAN+rVV10": 1.07, "optB88-vdW": 0.9, "RPBE": 1.21, "range": "0.31 eV, 30% of their mean size (0.17 eV without RPBE)", "signs": "agree"}, "in_rev-vdW-DF2": {"bonded": "N to 2 Ru; N to 1 Ru", "bonded_on_the_clean_face": "N to 2 Ru; N to 1 Ru", "bonds_to_the_slab_Å": {"N1–Ru(s)": [2.11, 2.15], "N3–Ru(s)": [2.18]}, "own_bonds_Å": {"N1–H2": 1.03, "N1–N3": 1.44, "N3–H4": 1.03, "N3–H5": 1.03}, "bader_charge_e": -0.3, "bader_charges_e": {"N1": -0.7, "H2": 0.34, "N3": -0.69, "H4": 0.38, "H5": 0.37}, "work_function_eV": {"the_layer_alone": 3.65, "with_it": 3.5}, "wavenumbers_cm-1": "225 252 340 386 485 604 687 912 1041 1191 1293 1549 3264 3276 3352", "to_the_nearest_spectators_Å": ["H4–H(l) 1.99", "H5–H(l) 2.26", "H2–H(l) 2.31"], "structure_Å": "N1 0.00 0.00 1.60; H2 -0.53 0.29 2.43; N3 1.22 -0.68 1.96; H4 1.03 -1.53 2.51; H5 1.86 -0.07 2.49; Ru(s) -0.83 -1.08 -0.06; Ru(s) 0.45 1.21 -0.07; Ru(s) 1.85 -1.11 -0.08; H(l) -0.85 -2.01 2.93; H(l) 1.34 2.07 3.01; H(l) -2.59 1.08 1.77"}, "run_times": ["a search for a fragment's layers with the learned potential PET-MAD (141 atoms): 2,943 s on 16 vCPUs (AMD EPYC).", "anneals by molecular dynamics, and relaxations with a learned potential, and not DFT (106 atoms): 96 s on one shared H100.", "relaxations with a learned potential, and not DFT, 2 runs (106 to 111 atoms): 2 s each on one shared H100.", "rev-vdW-DF2 relaxation of a slab in our DFT code, 8 runs (106 to 111 atoms): 75 to 246 s each on 16 vCPUs (AMD EPYC).", "rev-vdW-DF2 single point on a slab in our DFT code, with a search for lower electronic states, 3 runs (106 to 111 atoms): 28 to 974 s each on 16 vCPUs (AMD EPYC, Intel Xeon).", "a search for a fragment's poses with the learned potential PET-MAD (69 atoms): 149 s on 16 vCPUs (AMD EPYC).", "a search for a fragment's poses among spectators with the learned potential PET-MAD (111 atoms): 434 s on 16 vCPUs (AMD EPYC).", "r²SCAN+rVV10 single point on a slab in our DFT code, with a search for lower electronic states, 2 runs (106 to 111 atoms): 162 to 183 s each on 16 vCPUs (AMD EPYC).", "optB88-vdW single point on a slab in our DFT code, with a search for lower electronic states, 2 runs (106 to 111 atoms): 52 to 77 s each on 16 vCPUs (AMD EPYC, Intel Xeon).", "RPBE single point on a slab in our DFT code, with a search for lower electronic states, 2 runs (106 to 111 atoms): 40 to 198 s each on 16 vCPUs (AMD EPYC, Intel Xeon).", "rev-vdW-DF2 force constants of an adsorbate by finite differences in our DFT code (111 atoms): 904 s on 16 vCPUs (Intel Xeon)."]}